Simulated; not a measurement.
{"formula": "Rb8O2Cl3", "space_group": "C2/m", "property": "magnetic ground state among collinear orders", "method": {"name": "r²SCAN+rVV10", "program": "dft", "known_error": "On oxides and halides that come out as metals without a U in our tests, it told rightly whether a magnet has a net moment or is an antiferromagnet in 25 of 44, and gave moments to 32 of 38 that have no magnetic order. Its competing phases and elements may have used any of our builds. Put on one zero, their energies agreed within 0.13 meV per atom in nine of ten, but about one magnetic run in fifty ended in another state."}, "notes": ["The polarisation is averaged over about 0.1 eV.", "Without a U, r²SCAN+rVV10 can turn an insulating oxide or halide with moments into a metal."], "caution": "Some of these results are doubtful; see the notes after them.", "structure": {"cell": {"a": 15.813, "b": 8.499, "c": 7.92, "beta": 107.16}, "sites": [["Rb", "4i", 0.1354, 0, 0.7212], ["Rb", "4i", 0.3536, 0, 0.3114], ["Rb", "8j", 0.1499, 0.2366, 0.3015], ["O", "4i", 0.2495, 0, 0.5162], ["Cl", "2a", 0, 0, 0], ["Cl", "4h", 0, 0.2554, 0.5]], "relaxed_in": "r²SCAN+rVV10", "starting_structure": "a calculated one from the Alexandria database"}, "values": {"magnetic_order": "ferromagnetic", "kind_of_order_is_decided_in_this_method": false, "net_moment_μB_per_formula_unit": 0.93, "magnetisation_T": 0.021, "spin_polarisation_at_fermi_level_percent": 57, "list_of_orders": [{"order": "parallel spins", "energy_meV_per_magnetic_atom": 0}, {"order": "no moments", "energy_meV_per_magnetic_atom": 14.8}]}, "ground_state": {"method": "r²SCAN+rVV10", "program": "dft", "energy_above_hull_meV_per_atom": 82}, "notes_on_the_results": {"notes": ["By their coarse meshes of k-points, the list's energies can be several meV off.", "The magnetic order is undecided, since a rougher run with opposed spins, which are slight within the atomic spheres, ended near or below parallel spins and wasn't followed up. The values are for the lowest of the other states. The moment lies between the atoms. DFT often gives a metal weak moments that the real one lacks, so this one's may not be real.", "No state is clearly lower than this one, of those found from seven collinear starts. The list's distances and energies, per magnetic atom, are from rougher runs with fewer k-points, on the structure relaxed from parallel spins. With the two compared states relaxed and with the full k-points, the best other state lies 13.9 meV per magnetic atom higher. Most of the moment lies outside the spheres of the atoms that count as magnetic, so these energies aren't couplings between those atoms' spins. One rougher run, whose opposed spins are slight within the atomic spheres, ended 1.7 meV per magnetic atom below parallel spins, and isn't counted among the other states. So parallel spins may lead by less or not at all. The atoms that count as magnetic here are half of the Rb, all of the O and 1/3 of the Cl.", "It isn't a half-metal: the minority spin has a gap of 0.77 eV, but the Fermi level lies 0.15 eV above it."]}}